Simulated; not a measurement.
{"formula": "Sc3ZrIn4", "space_group": "Pmma", "property": "relaxed structure and formation energy", "method": {"name": "r²SCAN", "program": "dft", "known_error": "On alloys and other crystals with few anions or none in our tests, it missed measured formation enthalpies by 0.05 eV per atom and volumes by 1.5% on average. Its competing phases and elements may have used any of our builds. Put on one zero, their energies agreed within 0.13 meV per atom in nine of ten, but about one magnetic run in fifty ended in another state."}, "notes": ["A learned potential took the relaxation's first steps, and DFT finished it. No distortion of lower symmetry was looked for, except any that an order of spins or orbitals brings, so the crystal may be unstable against one.", "The hull is built from a list of measured and predicted phases of these elements, in the same method. Most of those were relaxed by a learned potential and then loosely by DFT, which in a few left the potential's cell as it was.", "In our tests the cohesive energies of 22 transition metals missed by 0.4 eV per atom on average, and a compound carries its elements' errors in proportion.", "The states at the Fermi level are averaged over about 0.1 eV.", "A label such as Sc1 counts that element's sites, in the structure's order.", "The formation energy is relative to hcp Sc (ferromagnetic in r²SCAN, unlike the real metal; the moments lower that metal by about 40 meV per Sc atom), ω-Zr (lower in r²SCAN than its usual form) and tetragonal In.", "Our list of phases has no other structure of this formula, so none was compared.", "r²SCAN can give a metal moments that are too large, or that the real one lacks, and can choose the wrong order."], "caution": "Some of these results are doubtful; see the notes after them.", "structure": {"cell": {"a": 10.276, "b": 6.425, "c": 5.392}, "sites": [["Sc", "2a", 0, 0, 0], ["Sc", "2e", 0.25, 0, 0.3467], ["Sc", "2f", 0.25, 0.5, 0.3503], ["Zr", "2b", 0, 0.5, 0], ["In", "4h", 0, 0.2491, 0.5], ["In", "4k", 0.25, 0.2488, 0.8521]], "relaxed_in": "r²SCAN", "before_relaxation": {"source": "a calculated one from the Alexandria database", "space_group": "Pmma", "cell": {"a": 10.306, "b": 6.497, "c": 5.344}, "sites": [["Sc", "2a", 0, 0, 0], ["Sc", "2e", 0.25, 0, 0.3703], ["Sc", "2f", 0.25, 0.5, 0.3678], ["Zr", "2b", 0, 0.5, 0], ["In", "4h", 0, 0.2487, 0.5], ["In", "4k", 0.25, 0.2484, 0.8701]]}}, "values": {"formation_energy_eV_per_atom": -0.489, "energy_above_hull_meV_per_atom": 37, "cohesive_energy_eV_per_atom": 3.91, "band_gap_eV": 0.0, "states_at_fermi_level_per_eV_per_atom": 0.52, "unenhanced_sommerfeld_coefficient_mJ_per_K2_per_mol_of_atoms": 1.23, "density_g_per_cm3": 6.39, "volume_Å3_per_atom": 22.25, "magnetic_order": "antiferromagnetic", "kind_of_order_is_decided_in_this_method": false, "net_moment_μB_per_formula_unit": 0.0, "dimensions_of_bonding": 3, "is_polar": false, "nearest_neighbours_Å": {"Sc–In": 3.11, "Zr–In": 3.14}, "neighbours": {"Sc1": "8 In (4 at 3.13 and 4 at 3.14 Å), 2 Sc at 3.18 Å and 2 Zr at 3.21 Å [cuboctahedron]", "Sc2": "8 In (2 at 3.11, 4 at 3.14 and 2 at 3.16 Å) and 4 Sc (2 at 3.18 and 2 at 3.21 Å) [anticuboctahedron]", "Sc3": "8 In (2 at 3.13, 4 at 3.14 and 2 at 3.15 Å), 2 Zr at 3.19 Å and 2 Sc at 3.21 Å [anticuboctahedron]", "Zr": "8 In at 3.14 Å and 4 Sc (2 at 3.19 and 2 at 3.21 Å) [cuboctahedron]", "In1": "6 Sc at 3.14 Å, 2 Zr at 3.14 Å and 4 In (2 at 3.19, 1 at 3.20 and 1 at 3.22 Å) [cuboctahedron]", "In2": "6 Sc at 3.11 to 3.16 Å, 2 Zr at 3.14 Å and 4 In (2 at 3.19, 1 at 3.20 and 1 at 3.23 Å) [anticuboctahedron]"}, "lowest_mixture_of_other_formulas": [{"formula": "Sc4ZrIn5", "space_group": "P4/mmm", "share_of_atoms": 0.938, "formation_energy_eV_per_atom": -0.532, "structure_is_from": "Alexandria"}, {"formula": "ZrIn", "space_group": "P4/mmm", "share_of_atoms": 0.062, "formation_energy_eV_per_atom": -0.434, "structure_is_from": "the Materials Project"}], "energy_above_that_mixture_meV_per_atom": 37}, "notes_on_the_results": {"notes": ["The magnetic order is undecided, since the lowest states are too close to rank with confidence."]}, "run_times": {"relaxation_and_ground_state": ["The learned potential PET-MAD, first guess at the structure, which DFT may not use (16 atoms): 10 s on 4 vCPUs (AMD EPYC).", "r²SCAN single point, 2 runs (16 atoms): 22 s (120 k-points, light settings) and 32 s (36 k-points, spin-polarised) on 4 vCPUs.", "r²SCAN single point, 36 runs (spin-polarised): from 15 s (16 atoms, 144 k-points, light settings) to 2.8 min (32 atoms, 72 k-points, light settings) on 16 vCPUs, summing to 27 min.", "r²SCAN relaxation, 7 runs (spin-polarised): from 41 s (32 atoms, 54 k-points, 5 steps) to 2.9 min (16 atoms, 256 k-points, 4 steps) on 16 vCPUs (AMD EPYC), summing to 9.4 min.", "r²SCAN single point, 5 runs (spin-polarised, light settings): from 2.1 min to 9.5 min (both of those: 32 atoms, 72 k-points) on 16 vCPUs (AMD EPYC), summing to 25 min.", "r²SCAN single point with band energies (32 atoms, 128 k-points, bands at 93 k-points, spin-polarised): 2.1 min on 16 vCPUs (AMD EPYC).", "Together these used 17 vCPU-hours."]}}